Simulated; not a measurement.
{"formula": "Ba7Bi3N2", "space_group": "Cmmm", "property": "relaxed structure and formation energy", "method": {"name": "r²SCAN+rVV10", "program": "dft"}, "notes": ["A learned potential took the relaxation's first steps, and DFT finished it. No distortion of lower symmetry was looked for, except any that an order of spins or orbitals brings, so the crystal may be unstable against one.", "The values with spin–orbit coupling rest on a further run, with no atom moved and the spins started along c. All the others leave it out.", "The hull is built from a list of measured and predicted phases of these elements, in the same method. Most of those were relaxed by a learned potential and then loosely by DFT, which in a few left the potential's cell as it was.", "Without spin–orbit coupling, which lowers free atoms of Tl, Pb, Bi and Po, the cohesive energy is too high.", "A label such as Ba1 counts that element's sites, in the structure's order.", "The formation energy is relative to bcc Ba, rhombohedral Bi and N₂ molecules.", "Our list of phases has no other structure of this formula, so none was compared.", "r²SCAN+rVV10 can give a metal moments that are too large, or that the real one lacks, and can choose the wrong order."], "caution": "Some of these results are doubtful; see the notes after them.", "values": {"formation_energy_eV_per_atom": -1.003, "energy_above_hull_meV_per_atom": 98, "cohesive_energy_eV_per_atom": 3.74, "band_gap_eV": 0.0, "states_at_fermi_level_per_eV_per_atom": null, "unenhanced_sommerfeld_coefficient_mJ_per_K2_per_mol_of_atoms": null, "density_g_per_cm3": 6.5, "volume_Å3_per_atom": 34.38, "magnetic_order": "antiferromagnetic", "kind_of_order_is_decided_in_this_method": false, "net_moment_μB_per_formula_unit": 0.0, "formation_energy_with_spin_orbit_eV_per_atom": -0.999, "band_gap_with_spin_orbit_eV": 0.0, "states_at_fermi_level_with_spin_orbit_per_eV_per_atom": null, "dimensions_of_bonding": 3, "is_polar": false, "nearest_neighbours_Å": {"Ba–N": 2.58, "Ba–Bi": 3.58}, "neighbours": {"Ba1": "2 N at 2.87 Å (180° apart) and 4 Bi at 3.82 Å", "Ba2": "1 N at 2.87 Å, 6 Bi (4 at 3.85 and 2 at 4.04 Å) and 6 Ba (2 at 3.88, 2 at 3.89 and 2 at 4.05 Å)", "Ba3": "2 N at 2.82 Å (179° apart), 4 Bi (2 at 3.58 and 2 at 3.84 Å) and 4 Ba at 3.82 Å", "Ba4": "2 N at 2.58 Å (179° apart), 4 Bi (2 at 3.75 and 2 at 4.01 Å) and 8 Ba (4 at 3.82, 2 at 3.85 and 2 at 3.88 Å)", "Bi1": "12 Ba (4 at 3.82, 4 at 3.84 and 4 at 4.01 Å) [cuboctahedron]", "Bi2": "10 Ba at 3.58 to 4.04 Å", "N": "6 Ba (2 at 2.58, 2 at 2.82 and 2 at 2.87 Å) [NBa₆ octahedron, uneven bonds]"}, "lowest_mixture_of_other_formulas": [{"formula": "Ba3BiN", "space_group": "P6_3/mmc", "share_of_atoms": 0.75, "formation_energy_eV_per_atom": -1.087, "structure_is_from": "the Materials Project"}, {"formula": "Ba5Bi4", "space_group": "Cmce", "share_of_atoms": 0.225, "formation_energy_eV_per_atom": -1.187, "structure_is_by_analogy": true}, {"formula": "BaN2", "space_group": "C2/c", "share_of_atoms": 0.025, "formation_energy_eV_per_atom": -0.758, "structure_is_from": "the Materials Project"}], "energy_above_that_mixture_meV_per_atom": 98}, "structure": {"cell": {"a": 5.639, "b": 28.334, "c": 5.165}, "sites": [["Ba", "2a", 0, 0, 0], ["Ba", "4i", 0, 0.2027, 0], ["Ba", "4i", 0, 0.3999, 0], ["Ba", "4j", 0, 0.1007, 0.5], ["Bi", "2c", 0.5, 0, 0.5], ["Bi", "4j", 0, 0.3122, 0.5], ["N", "4i", 0, 0.1013, 0]], "relaxed_in": "r²SCAN+rVV10", "before_relaxation": {"source": "a calculated one from the Alexandria database", "space_group": "Cmmm", "cell": {"a": 5.704, "b": 28.647, "c": 5.336}, "sites": [["Ba", "2a", 0, 0, 0], ["Ba", "4i", 0, 0.1997, 0], ["Ba", "4i", 0, 0.4001, 0], ["Ba", "4j", 0, 0.1, 0.5], ["Bi", "2c", 0.5, 0, 0.5], ["Bi", "4j", 0, 0.3122, 0.5], ["N", "4i", 0, 0.1016, 0]]}}, "notes_on_the_results": {"notes": ["The magnetic order is undecided, since the lowest states are too close to rank with confidence.", "No value is given for the states at the Fermi level or the Sommerfeld coefficient, since the states vary too steeply with energy there for an average to describe them."], "on_the_method": {"known_error": "On compounds with a large volume per atom in our tests, it missed measured formation enthalpies by 0.06 eV per atom and volumes by 1.7% on average. Its competing phases and elements may have used any of our builds. Put on one zero, their energies agreed within 0.13 meV per atom in nine of ten, but about one magnetic run in fifty ended in another state."}}, "run_times": {"relaxation_and_ground_state": ["The learned potential PET-MAD, first guess at the structure, which DFT may not use (12 atoms): 30 s on 4 vCPUs (AMD EPYC).", "r²SCAN+rVV10 single point, 2 runs (12 atoms): 26 s (80 k-points, light settings) and 46 s (32 k-points, spin-polarised) on 4 vCPUs (Intel Xeon).", "r²SCAN+rVV10 single point, 19 runs (spin-polarised): from 6 s (12 atoms, 80 k-points, light settings) to 1.9 min (24 atoms, 120 k-points) on 16 vCPUs, summing to 8.3 min.", "r²SCAN+rVV10 relaxation, 6 runs (spin-polarised): from 29 s (12 atoms, 224 k-points, 5 steps) to 4.8 min (12 atoms, 240 k-points, 7 steps) on 16 vCPUs, summing to 11 min.", "r²SCAN+rVV10 single point with band energies (24 atoms, 120 k-points, bands at 116 k-points, spin-polarised): 3.4 min on 16 vCPUs (Intel Xeon).", "r²SCAN+rVV10 single point with density of states (24 atoms, 30 k-points, 240-point k-mesh for the density of states, spin-polarised): 79 s on 16 vCPUs (Intel Xeon).", "r²SCAN+rVV10+SOC single point with density of states (24 atoms, 30 k-points, 240-point k-mesh for the density of states): 2.5 min on 16 vCPUs (AMD EPYC).", "Together these used 7.2 vCPU-hours."]}}